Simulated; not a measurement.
{"formula": "Tm3B5O12", "space_group": "Pmna", "property": "point defect", "of": {"defect": "Sm on Tm's site", "site": ["Tm", "4e", 0.1323, 0, 0]}, "method": {"name": "r²SCAN supercell at one k-point, searched from several starting structures in PBEsol, corrected for its size, and set against HSE06's band edges, with the 4f electrons of Sm held in the core, as many as Sm³⁺ has", "program": "VASP 6.6.1, with our DFT code for the band edges and the permittivity, and pydefect 0.10.1 for the correction", "known_error": "This sort of defect wasn't checked systematically, but donors' levels deeper than 0.1 eV were 0.4 eV from measured ones on average, and anion vacancies' 0.6 eV; any level at which the 4f shell of Sm gains or loses an electron is missing, and so is any charge that needs one; formation energies were 0.5 eV off for Schottky and Frenkel pairs, nearly all in halides, and a like calculation of neutral oxygen vacancies was 0.8 eV off."}, "notes": ["An electron that might trap itself beside it wasn't sought. Only the nearest neighbours are listed, so longer bonds may be left out.", "The remaining notes are on the crystal's structure and ground state.", "The measured crystal that matches it was made under high pressure, and may be only metastable at normal pressure.", "Tm is calculated as trivalent, with its 4f electrons held in the core, so their moment and levels are left out. Its PAW file is pslibrary's, regenerated with an added f projector that was set by agreement with VASP.", "The gap in r²SCAN is usually too narrow, but the 4f levels that are left out, above all Pr's and Tb's, can really lie inside a wide gap, and make the real one narrower still."], "caution": "Some of these results are doubtful; see the notes after them.", "values": {"stable_charges": null, "transition_levels": null, "formation_energy_with_fermi_level_at_valence_band_top_eV": null, "formation_energy_with_fermi_level_in_mid_gap_eV": null}, "structure": {"cell": {"a": 12.738, "b": 4.569, "c": 12.42}, "sites": [["Tm", "4e", 0.1323, 0, 0], ["Tm", "8i", 0.1354, -0.0019, 0.3065], ["B", "4f", 0.3384, 0.5, 0], ["B", "4h", 0, 0.4567, 0.6263], ["B", "4h", 0, 0.4626, 0.8506], ["B", "8i", 0.2019, 0.4678, 0.1509], ["O", "4g", 0.25, 0.3402, 0.25], ["O", "4h", 0, 0.2417, 0.9301], ["O", "4h", 0, 0.2399, 0.3602], ["O", "4h", 0, 0.3034, 0.7386], ["O", "8i", 0.095, 0.3392, 0.1452], ["O", "8i", 0.0959, 0.3346, 0.5743], ["O", "8i", 0.2042, 0.2212, 0.8483], ["O", "8i", 0.2332, 0.3085, 0.4356]], "relaxed_in": "r²SCAN", "starting_structure": "a measured one from the Crystallography Open Database"}, "ground_state": {"method": "r²SCAN", "program": "our DFT code", "energy_above_hull_meV_per_atom": 5, "magnetic_order_without_4f_moments": "none"}, "notes_on_the_results": {"notes": ["Charges from +2 to −2 were calculated, in a supercell of 160 atoms whose images lie 9.1 Å apart. There, at one mean-value k-point, away from Γ, VASP relaxed 15 defect structures with PBEsol, and then, with r²SCAN, the best at each charge that the defect held. A relaxation stops, often at its first step in the second functional, once it is predicted to gain under 4 meV more in the first or 8 meV in the second, and that gain is counted. One that runs out of steps may have up to 50 meV left. The size correction (after Kumagai and Oba) uses a static permittivity of 9.5 to 9.9 by axis. Of two sites it is on the one that is lowest at a charge of 0, by 0.12 eV in PBEsol. Its other charges were started only there, and on another site its levels may differ.", "The band edges are HSE06's, by our DFT code, 7.2 eV apart. Aligned by the mean electrostatic potential, HSE06's valence-band top lies 0.82 eV below r²SCAN's, and its conduction-band bottom 0.38 eV above r²SCAN's, whose gap is 5.97 eV with the supercell's settings. The 4f electrons of Tm are held in the core, so any band edge, level or trapping that they would bring is left out. Unless it is said below, a deep level stays put while those edges move, so its depth changes by that edge's shift.", "The defect's levels aren't settled, since at a charge of +1 a run didn't finish or didn't settle.", "The study goes on without counting those runs of the defect, so none of the numbers below is settled. As the Fermi level rises through the gap, the defect's charge goes from +1 to 0. (+1/0) lies 1.04 eV above the valence-band top and 6.13 eV below the conduction-band bottom: its hole traps itself on a pair of O that were 2.92 Å apart. That comes from the closed shell's own orbital, counted from the band edge, which avoids the self-interaction that spreads such a carrier. This level moves with that edge, so HSE06's shift is no part of its depth. This study doesn't try the perfect crystal, which may trap a hole as deeply by itself.", "At a charge of 0, it has 8 O at 2.27 to 2.47 Å, where Tm had 8 O at 2.19 to 2.42 Å. At a charge of +1 the defect has the trapped hole. It is shared by two O, which close from 2.92 to 2.51 Å and hold 57% and 27% of its orbital.", "Formation energy, not settled: 0.44 eV with the Fermi level in mid-gap (−0.60 eV at the valence-band top and 0.44 eV at the conduction-band bottom), under the conditions of growth that favour the defect most, with chemical potentials, counted from the elements at 0 K, of −8.75 eV for Sm and −9.03 eV for Tm, in equilibrium with solid TmBO₃ (structure by analogy) and solid SmB₃O₆ from the Materials Project. Where the energy is below zero, the defect would form until it had moved the Fermi level. These energies put the crystal 5 meV per atom above its competing phases of other formulas, which is within the functional's error, so it is taken as level with them, which narrows the chemical potentials' range or fixes them.", "At a charge of +1 the defect can capture an electron from the conduction-band bottom, which frees 6.13 eV. Its luminescence isn't settled, since its levels aren't, so these numbers are only for information. The atoms then move, by 2.3 amu^½ Å in mass-weighted distance, and give 1.31 eV to phonons, so the emission peaks at 4.81 eV. Of that relaxation, 0.31 eV is the correction for the cell's size, mostly for the ions' polarisation beyond it. The motion and its forces are only those within the cell. By the forces that set off that motion, the phonons' mean energy is 81 meV, and so the Huang–Rhys factor is 16. That makes the band 0.77 eV wide at half its height in the cold, and 0.80 eV at 300 K. The two states' parabolas cross 4.4 eV up, which is the classical barrier to capture without light. Any error in HSE06's gap passes into these energies.", "At a charge of +1 at least one starting structure didn't settle, or rearranged the whole cell, and is left out. The 4f electrons of Sm are held in the core, so any band edge, level or trapping that they would bring is left out."]}, "run_times": {"this_property": ["Our DFT code, r²SCAN single point (80 atoms, 12 k-points): 53 s on 16 vCPUs (Intel Xeon).", "Our DFT code, HSE06 single point with band energies (80 atoms, 8 k-points, bands at 2 k-points): 10 min on 32 vCPUs (Intel Xeon).", "Our DFT code, r²SCAN single point with band energies (80 atoms, 32 k-points, bands at 4 k-points): 40 s on 16 vCPUs (Intel Xeon).", "Our DFT code, r²SCAN DFPT Γ-point phonons, permittivity and Born charges with their ground state (80 atoms, 12 k-points): 76 min on 16 vCPUs (Intel Xeon).", "pydefect, finite-size charge corrections, 21 runs: 3 to 8 s each on 4 vCPUs, summing to 83 s.", "Its runs, timed or not, include those on the perfect crystal, and any on an element, but not those behind its hull of competing phases."]}}